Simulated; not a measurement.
{"material": "amorphous Si₃₇As₃₃Se₃₀", "nominal_atomic_percent": {"As": 33.0, "Se": 30.0, "Si": 37.0}, "how_its_cells_were_made": "A learned potential (a NEP) cooled 6 melts of about 100 atoms (starting temperature 1200 K) at 0.7 K/ps, under 0.3 GPa, and another, PET-MAD, annealed them. VASP, in r²SCAN+rVV10 without spin, then relaxed each glass's atoms and volume at 0 K. The melts were cooled under a load, which was chosen to bring six trial glasses near their measured densities. So fast a quench leaves more disorder than a real glass has, and the composition may really crystallise or unmix.", "cell": "Number 2 of 6. One cell's values scatter about the glass's.", "atoms_in_the_cell": {"As": 34, "Se": 31, "Si": 38}, "structure": {"method": "A learned potential's quench, last relaxed in r²SCAN+rVV10 by our DFT code.", "cubic_cell_side_angstrom": 13.928, "positions_angstrom": {"As": [[11.05, 11.95, 13.71], [10.95, 0.29, 2.96], [9.73, 6.11, 10.4], [2.87, 0.81, 8.12], [11.44, 13.42, 5.37], [5.54, 3.82, 6.86], [2.42, 2.41, 11.69], [3.77, 5.39, 13.67], [1.48, 7.03, 4.4], [5.82, 12.58, 7.86], [7.93, 1.59, 5.73], [13.74, 9.06, 12.33], [3.66, 7.09, 3.18], [12.61, 2.09, 3.15], [11.43, 9.46, 9.42], [13.11, 4.19, 6.22], [12.44, 11.65, 2.93], [7.25, 3.09, 10.6], [8.88, 1.6, 2.02], [12.79, 7.02, 13.42], [13.16, 12.19, 10.74], [2.02, 4.35, 8.54], [13.51, 7.77, 3.07], [0.54, 2.12, 6.57], [2.77, 3.53, 4.99], [0.64, 10.7, 6.2], [11.59, 13.33, 9.18], [4.2, 12.65, 6.08], [0.44, 0.69, 8.65], [2.86, 7.47, 0.8], [10.41, 2.8, 8.19], [3.47, 5.15, 6.74], [0.86, 10.4, 0.2], [7.29, 5.45, 7.28]], "Se": [[10.26, 7.21, 6.92], [4.0, 11.97, 0.35], [0.37, 0.16, 0.1], [13.2, 3.62, 0.35], [8.76, 9.08, 12.46], [2.66, 6.05, 10.17], [8.53, 11.92, 10.42], [6.75, 2.15, 0.01], [5.83, 0.05, 2.98], [6.03, 3.92, 3.09], [3.68, 8.66, 6.99], [8.21, 6.11, 0.3], [5.64, 10.1, 11.87], [8.65, 11.89, 3.22], [10.24, 8.81, 1.93], [9.71, 4.6, 4.62], [0.17, 7.42, 7.85], [10.33, 2.01, 0.13], [3.23, 1.78, 1.41], [12.8, 3.93, 10.71], [6.61, 9.71, 5.38], [6.22, 6.44, 10.99], [9.31, 11.47, 6.79], [6.42, 9.21, 1.56], [7.42, 8.95, 8.98], [7.63, 12.47, 13.69], [12.36, 9.93, 5.53], [5.18, 13.91, 11.37], [1.39, 13.51, 3.91], [2.72, 11.57, 10.35], [3.49, 10.4, 3.51]], "Si": [[10.21, 11.45, 8.92], [13.47, 0.68, 4.89], [7.31, 10.59, 7.36], [8.72, 1.63, 9.4], [1.39, 11.18, 3.98], [12.11, 8.53, 7.3], [0.64, 4.59, 1.91], [8.79, 3.7, 6.57], [10.82, 0.23, 12.74], [2.15, 4.8, 12.02], [13.23, 12.15, 0.7], [0.22, 2.01, 10.73], [8.2, 6.89, 12.06], [1.52, 8.5, 6.37], [9.76, 13.86, 10.64], [13.1, 0.27, 12.07], [11.42, 3.1, 4.92], [4.09, 13.2, 9.48], [8.38, 8.36, 0.65], [6.0, 10.87, 0.05], [7.71, 13.48, 1.82], [5.64, 2.59, 8.91], [3.91, 4.71, 3.28], [11.71, 10.42, 11.81], [4.43, 10.44, 5.61], [5.49, 2.04, 1.78], [3.34, 2.63, 9.51], [2.82, 4.0, 1.42], [0.58, 6.79, 1.17], [4.27, 11.89, 12.0], [7.05, 0.84, 7.9], [0.08, 9.97, 2.41], [10.33, 1.44, 6.2], [10.37, 11.11, 1.94], [0.74, 4.66, 4.38], [13.8, 5.02, 12.52], [7.65, 5.19, 9.64], [9.57, 8.02, 8.97]]}}, "density": {"method": "The volume that VASP's r²SCAN+rVV10 gave after the learned potential's quench.", "known_error": "It was about 4% under the measured density in 32 chalcogenide glasses and films.", "g_per_cm3": 3.73}, "thermal_conductivity": {"method": "Calculated by the harmonic theory of Allen and Feldman, in r²SCAN+rVV10 without spin, by our plane-wave PAW DFT code. That relaxed the cell's atoms again at its volume, to 0.003 eV/Å, and found its force constants by perturbation theory, at 300 eV and Γ. They were interpolated to 4×4×4 wavevectors, with the long-ranged forces of the Born charges. A mode's diffusivity sums its couplings to the others by the heat flux, and we gave that sum's delta function a Gaussian's standard deviation of 0.57 meV, which is four spacings of the lower half of the modes. The modes have Bose–Einstein statistics, and the structure is frozen at every temperature. Anharmonicity, the long free paths of sound waves, any electrons' heat and a film's interfaces are left out.", "known_error": "It usually reads low, and it failed its check on changes. For about 35 chalcogenide glasses and films at room temperature, it gave a median of about 0.75 of the measured value, and 0.6 to 1.15 for eight in ten. Most bulk selenides read about 0.7, as did Ge₂Sb₂Te₅, the best-measured film, while one laboratory's films and two Te-rich glasses mostly read high. It followed the changes among bulk Ge–Ga–Se glasses, but among like tellurides it did worse than assuming none. Other temperatures are unchecked, and many such glasses soften or crystallise below 600 K.", "at_300_k_w_per_m_k": 0.191, "along_x_y_and_z_at_300_k_w_per_m_k": [0.195, 0.193, 0.185], "by_temperature_w_per_m_k": {"100 K": 0.158, "150 K": 0.175, "200 K": 0.183, "250 K": 0.188, "300 K": 0.191, "400 K": 0.194, "500 K": 0.196, "600 K": 0.197}}, "dielectric_response": {"method": "Perturbation theory in r²SCAN+rVV10 by our DFT code, on one shifted k-point, with the ions' part from the harmonic modes at Γ. One soft mode can dominate that part in a cell.", "known_error": "These weren't checked against measurements, and defect levels in a quenched cell's gap can inflate them. In 99 chalcogenide cells the electronic constant was a median 6% above that of a method in VASP, and the static one 9%. In this cell, the program warned that the k-points may be too few for this response.", "electronic_dielectric_constant": 9.31, "static_dielectric_constant": 12.3, "mean_born_charges_e": {"As": -0.42, "Se": -1.42, "Si": 1.53}}, "run_times": ["r²SCAN+rVV10 relaxation, perturbation theory with a field and Allen–Feldman sums in our DFT code (103 atoms): 907 s on 16 vCPUs (AMD EPYC)."]}